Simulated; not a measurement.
{"step": "CH3C(O)CHC(O)CHO* → CH3C(O)CHC(O)CO* + H*", "face": "Cu(111)", "about": "Part of a network of reactions for the thermal atomic layer deposition of Cu on itself. The slab was cut from the crystal at rev-vdW-DF2's lattice (a = 3.608 Å), and is 6.2 Å thick, with its lowest 50% of atoms held. In rev-vdW-DF2's tests of this slab with Cl, CO and an adatom, a finer k-mesh than the energies' moved an energy of adsorption by up to 0.02 eV (1.4%), a wider cell (where the site was the same) by 0.03 eV (2.2%), and more held layers by 0.04 eV (3.0%), where the percentages are of those energies' mean size.", "method": "Plane-wave PAW DFT in our DFT code. rev-vdW-DF2 made the structures and vibrations, from starts that learned potentials proposed, and r²SCAN+rVV10, optB88-vdW and RPBE are single points on those structures. optB88-vdW is close kin to rev-vdW-DF2, so their agreement shows little, and RPBE has no dispersion, so it binds large fragments too weakly. A star marks what is adsorbed. Each fragment is alone in its cell on a clean face, where a film that grows is crowded and rough. Energies are electronic, with no zero-point energy unless they say so. The slab is Cu64, with its lowest 32 atoms held, in a cell of 0.90 nm² by 22.5 Å, with a dipole correction. Its k-mesh is 2×2 shifted for structures and 4×4 shifted for energies, which are extrapolated from a Gaussian smearing of 0.2 eV. Each energy had a search for lower electronic states. rev-vdW-DF2's also tested for a magnet, and the other methods have spin only where it found one. Wavenumbers are with the slab held still, so by the reduced mass the stretch of a bond to one of its atoms is too low, by up to about half where that atom is much the lighter. Reactants and products are each at their lowest found, and apart, from runs that aren't among those timed here. Atoms count as bonded within 1.22 times the sum of their covalent radii plus 0.1 Å, and hollows of different stacking aren't told apart.", "search": "The learned potential PET-MAD began 18 scans and 40 guesses with the bonds half made, and refined the lowest, which it also tried at 24 other places. Another learned potential climbed from 32 copies of the lowest tops. DFT tried 3 of the lowest paths, and a lower one may exist. Moves between sites and conformers are taken to be faster than the step. One calculator jumped between all these structures, which is the likely cause of any warning on its trajectory's energy.", "known_errors": ["Against 15 barriers of small molecules on Ru, Rh, Ir and NiAl, derived from measurements (three are those of functionals that match molecular beams, one of them RPBE), the mean absolute error was 0.41 eV (46% of the mean size) in rev-vdW-DF2, 0.50 (55%) in r²SCAN+rVV10, 0.35 (39%) in optB88-vdW and 0.16 (18%) in RPBE. On average rev-vdW-DF2 put the 7 from the gas 0.56 eV (77%) too low, the 5 splittings on the surface 0.29 eV (31%) too low and the 3 recombinations 0.28 eV (22%) too high. In rev-vdW-DF2, 29 differences between them of over 0.2 eV (0.87 on average) were 58% off, and 86% had the right sign. So rev-vdW-DF2 missed our pass mark (0.2 eV and 25%, with differences under 50% off and 85% right in sign). RPBE met it. Trends between faces are barely tested. No measured case had a halogen, a precursor or a large ligand, or was on Mo or a silicide.", "A random 162 steps were searched again on PET-MAD alone, about three times as hard and from another seed. In rev-vdW-DF2 its top was over 0.1 eV lower (about 14% of a typical barrier) in 24, and that much higher in 11. Only 10 of the lower ones were converged saddles that lead to the products, and those were at most 0.5 eV lower.", "As a test of the program alone, VASP made r²SCAN+rVV10 single points on the same structures for 1099 steps of smaller fragments without spin. Its barriers differed from our DFT code's by a mean 0.004 eV (0.6% of their mean size), and by at most 0.03."], "outcome": "The top is a saddle that was converged on DFT's forces, with a negative curvature along its mode. DFT relaxations from its two sides gave the structures before and after it. Those could stop at 0.05 eV/Å, so either may be a shelf and no true minimum.", "top_above_the_reactants_eV": {"rev-vdW-DF2": 0.88, "r²SCAN+rVV10": 1.02, "optB88-vdW": 0.92, "RPBE": 0.61, "range": "0.41 eV, 48% of their mean size (0.14 eV without RPBE)"}, "reaction_energy_eV": {"rev-vdW-DF2": 0.46, "r²SCAN+rVV10": 0.54, "optB88-vdW": 0.48, "RPBE": 0.15, "range": "0.39 eV, 96% of their mean size (0.08 eV without RPBE)", "signs": "agree"}, "rates": {"about": "By transition-state theory, at kT/h over the highest in free energy of the top and the two sides, with no tunnelling, diffusion or count of equivalent paths. Where two fragments meet, a constant is per site, and is to be multiplied by both coverages. The adsorbate's atoms vibrate harmonically on a rigid slab, with imaginary modes and those under 50 cm⁻¹ raised to that, which understates the entropy of what is loosely bound.", "°C": [200, 300, 400], "forward": {"rev-vdW-DF2_zero_point_change_to_the_top_eV": -0.17, "rev-vdW-DF2_prefactor_over_the_top_at_300_°C_per_s": "6.1e+13", "log10_rate_constant_per_s": {"rev-vdW-DF2": [6.1, 7.5, 8.5], "r²SCAN+rVV10": [4.6, 6.3, 7.5], "optB88-vdW": [5.7, 7.2, 8.2], "RPBE": [9.0, 9.9, 10.6], "range": [4.4, 3.6, 3.1], "range_without_RPBE": [1.5, 1.2, 1.0]}}, "backward": {"rev-vdW-DF2_zero_point_change_to_the_top_eV": -0.04, "rev-vdW-DF2_prefactor_over_the_top_at_300_°C_per_s": "7.3e+12", "log10_rate_constant_per_s": {"rev-vdW-DF2": [8.8, 9.6, 10.1], "r²SCAN+rVV10": [8.2, 9.0, 9.6], "optB88-vdW": [8.6, 9.4, 9.9], "RPBE": [8.4, 9.2, 9.8], "range": [0.6, 0.6, 0.5], "range_without_RPBE": [0.6, 0.6, 0.5]}}}, "in_rev-vdW-DF2": {"apart": {"CH3C(O)CHC(O)CHO*": "O to 1 Cu (×2); C to 1 Cu (×3); O to 2 Cu", "CH3C(O)CHC(O)CO*": "O to 1 Cu (×2); C to 1 Cu (×2)", "H*": "H to 3 Cu"}, "along_the_path": {"before": {"eV_against_the_top_on_the_structures_mesh": -0.63, "parting_C11–H12_Å": 1.12, "bonded": "O to 1 Cu (×2); C to 1 Cu"}, "top": {"eV_against_the_top_on_the_structures_mesh": 0.0, "parting_C11–H12_Å": 1.68, "bonded": "O to 1 Cu (×2); C to 1 Cu (×2); H to 2 Cu"}, "after": {"eV_against_the_top_on_the_structures_mesh": -0.22, "parting_C11–H12_Å": 2.52, "bonded": "O to 1 Cu (×2); C to 1 Cu (×3); H to 3 Cu"}}, "at_the_top": {"bonds_to_the_slab_Å": {"O6–Cu(s)": [2.05], "C7–Cu(s)": [2.27], "O10–Cu(s)": [2.02], "C11–Cu(s)": [2.06], "H12–Cu(s)": [1.67, 1.82]}, "own_bonds_Å": {"C1–C5": 1.5, "C5–O6": 1.27, "C5–C7": 1.45, "C7–C9": 1.43, "C9–O10": 1.27, "C9–C11": 1.53, "C11–O13": 1.2}, "bader_charge_e": -0.92, "bader_charges_e": {"C1": 0.0, "C5": 0.83, "O6": -1.12, "C7": -0.14, "C9": 0.77, "O10": -1.1, "C11": 0.86, "O13": -1.06}, "work_function_eV": {"clean": 5.02, "with_it": 4.68}, "d_band_centre_of_the_bonded_atoms_when_clean_eV": -2.44, "largest_move_of_a_slab_atom_Å": 0.14, "wavenumbers_cm-1": "637i 49 63 79 86 96 142 173 195 199 232 258 335 399 465 554 573 602 652 666 799 851 901 971 993 1077 1183 1224 1334 1367 1407 1419 1421 1496 1715 2940 3004 3045 3069", "structure_Å": "C1 0.00 0.00 3.53; H2 -0.11 -0.38 4.56; H3 -0.83 0.69 3.32; H4 0.96 0.54 3.48; C5 -0.03 -1.16 2.58; O6 -1.13 -1.47 2.03; C7 1.19 -1.90 2.36; H8 2.12 -1.49 2.76; C9 1.19 -3.32 2.16; O10 0.18 -4.08 2.01; C11 2.56 -3.98 2.08; H12 2.28 -5.39 1.21; O13 3.42 -4.03 2.92; Cu(s) -1.20 -2.06 0.07; Cu(s) 1.48 -2.00 0.11; Cu(s) 0.05 -4.32 0.01; Cu(s) 2.77 -4.30 0.06; Cu(s) 1.44 -6.49 0.03"}}, "run_times": ["a search for a fragment's poses with the learned potential PET-MAD (77 atoms): 1,027 s on 16 vCPUs (Intel Xeon).", "a search for a step's saddles with the learned potential PET-MAD (77 atoms): 1,068 s on 16 vCPUs (Intel Xeon).", "rev-vdW-DF2 search for a saddle and its ends in our DFT code, with the learned potential PET-MAD choosing the steps, 2 runs (77 atoms): 449 to 996 s each on 16 vCPUs (AMD EPYC, Intel Xeon).", "rev-vdW-DF2 relaxation of a slab in our DFT code (64 atoms): 33 s on 16 vCPUs (AMD EPYC).", "rev-vdW-DF2 single point on a slab in our DFT code, with a search for lower electronic states, 3 runs (64 to 77 atoms): 61 to 401 s each on 16 vCPUs (AMD EPYC, Intel Xeon).", "r²SCAN+rVV10 single point on a slab in our DFT code, with a search for lower electronic states, 2 runs (64 to 77 atoms): 156 to 208 s each on 16 vCPUs (AMD EPYC).", "optB88-vdW single point on a slab in our DFT code, with a search for lower electronic states, 2 runs (64 to 77 atoms): 51 to 115 s each on 16 vCPUs (AMD EPYC, Intel Xeon).", "RPBE single point on a slab in our DFT code, with a search for lower electronic states, 2 runs (64 to 77 atoms): 42 to 68 s each on 16 vCPUs (AMD EPYC, Intel Xeon).", "searches for saddles and their ends with a learned potential, and not DFT (77 atoms): 21 s on one shared H100.", "rev-vdW-DF2 force constants of an adsorbate by finite differences in our DFT code, 3 runs (77 atoms): 384 to 534 s each on 16 vCPUs (AMD EPYC, Intel Xeon)."]}